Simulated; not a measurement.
{"formula": "Cs2SrCuBr6", "space_group": "P4/mmm", "property": "magnetic ground state among collinear orders", "method": {"name": "r²SCAN+rVV10", "program": "dft", "known_error": "On oxides and halides that come out as metals without a U in our tests, it told rightly whether a magnet has a net moment or is an antiferromagnet in 25 of 44, and gave moments to 32 of 38 that have no magnetic order. Its competing phases and elements may have used any of our builds. Put on one zero, their energies agreed within 0.13 meV per atom in nine of ten, but about one magnetic run in fifty ended in another state."}, "notes": ["The moments are spins alone, and a site's is that within a sphere whose radius is about 0.4 of its atom's shortest bond.", "A label such as Br1 counts that element's sites, in the structure's order.", "Without a U, r²SCAN+rVV10 can turn an insulating oxide or halide with moments into a metal.", "r²SCAN+rVV10 can give a metal moments that are too large, or that the real one lacks, and can choose the wrong order."], "caution": "Some of these results are doubtful; see the notes after them.", "structure": {"cell": {"a": 5.72, "c": 10.678}, "sites": [["Cs", "2g", 0, 0, 0.272], ["Sr", "1c", 0.5, 0.5, 0], ["Cu", "1d", 0.5, 0.5, 0.5], ["Br", "2e", 0, 0.5, 0.5], ["Br", "2f", 0, 0.5, 0], ["Br", "2h", 0.5, 0.5, 0.2799]], "relaxed_in": "r²SCAN+rVV10", "starting_structure": "a calculated one from the Alexandria database"}, "values": {"magnetic_order": "antiferromagnetic", "kind_of_order_is_decided_in_this_method": false, "net_moment_μB_per_formula_unit": 0.0, "site_moments_μB": {"Cu": [0.49, -0.49], "Br1": [0.14, -0.14], "Br3": [0.06, -0.06]}, "list_of_orders": [{"order": "the ground state's order (spins opposed in none of the Cu–Cu pairs at 5.72 Å and all at 10.68 Å)", "energy_meV_per_magnetic_atom": -2.4}, {"order": "spins opposed in none of the Cu–Cu pairs at 5.72 Å and half at 10.68 Å", "energy_meV_per_magnetic_atom": -1.7}, {"order": "parallel spins", "energy_meV_per_magnetic_atom": 0}, {"order": "spins opposed in 1/4 of the Cu–Cu pairs at 5.72 Å and all at 10.68 Å", "energy_meV_per_magnetic_atom": 10.4}, {"order": "spins opposed in all of the Cu–Cu pairs at 5.72 Å and all at 10.68 Å", "energy_meV_per_magnetic_atom": 39}]}, "ground_state": {"method": "r²SCAN+rVV10", "program": "dft", "energy_above_hull_meV_per_atom": 73}, "notes_on_the_results": {"notes": ["By their coarse meshes of k-points, the list's energies can be several meV off.", "The magnetic order is undecided, since the lowest states are too close to rank with confidence. One of them has a net moment of 1.0 μB per formula unit, and the values are for another. Spins are parallel out to 8.09 Å, and opposed in all of the Cu–Cu pairs at 10.68 Å and in none at 11.44 Å. The spins form alternating (001) layers, 10.7 Å apart. The pairs that Br bridges at over 140° are Cu–Br–Cu at 5.72 Å (180°), all parallel.", "This is the lowest state found from nine collinear starts. The list's distances and energies, per Cu, are from rougher runs with fewer k-points, on the structure relaxed from parallel spins. With the full k-points, and relaxed only where that promised a gain, this state lies 3.0 meV per Cu below parallel spins. Relaxing this order promised next to no gain, so its structure is the one to which the parallel start relaxed. The list leaves out further states, from +29 up."]}}